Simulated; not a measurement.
{"formula": "NbRuSb", "space_group": "F-43m", "property": "surface energy and band edges", "of": {"face": "(1 0 0)", "termination": "half a plane of Ru, with NbSb at 1.54 Å beneath it as cut"}, "method": {"name": "r²SCAN on a slab, with HSE06 for the band edges that are marked so", "program": "dft", "known_error": "In our tests on ten faces, ionisation energies were on average 0.4 eV off in HSE06 and 0.8 in r²SCAN, and up to 1.1 and 1.7 too low (MgO), and seven faces' affinities 0.3 and 0.4 eV off on average, and up to 0.9 and 1.2; the surface energy is untested."}, "notes": ["The band edges given are the crystal's own.", "The surface stress is rough: in our test on one face of a metal, it went from 0.8 to 1.9 N/m with the mesh and the thickness.", "The cut leaves half of one plane on each side, and a face that ends in a whole plane can have very different values.", "The cut breaks 10.5 Nb–Ru (2.67 Å), 10.5 Nb–Sb (3.08 Å) and 10.5 Ru–Sb (2.67 Å) bonds per nm², for the two new faces together.", "The slab is bare and stoichiometric. A learned potential (PET-OMat) chose its cut and starting positions, from which r²SCAN relaxed it, with its middle held. A reconstruction may have been missed.", "The values leave out spin–orbit coupling."], "caution": "Some of these results are doubtful; see the notes after them.", "values": {"surface_energy_J_per_m2": 2.2, "ionisation_energy_eV": 4.23, "electron_affinity_eV": 3.66, "ionisation_energy_hse06_eV": 4.41, "electron_affinity_hse06_eV": 3.39, "work_function_eV": 3.74, "gap_at_face_eV": 0.0, "tensile_surface_stress_averaged_over_directions_N_per_m": 1.6, "outer_atoms_move_out_from_slab_middle_A": {"Ru": -0.36}}, "structure": {"cell": {"a": 6.162}, "sites": [["Nb", "4a", 0, 0, 0], ["Ru", "4c", 0.25, 0.25, 0.25], ["Sb", "4b", 0.5, 0.5, 0.5]], "relaxed_in": "r²SCAN", "starting_structure": "a calculated one from the Materials Project", "slab": {"atoms": 42, "thickness_A": 21.6, "surface_cell": {"a": 6.16, "b": 6.16, "gamma": 90.0}}}, "ground_state": {"method": "r²SCAN", "program": "dft", "energy_above_hull_meV_per_atom": 0, "magnetic_order": "none"}, "notes_on_the_results": {"notes": ["The face has states of its own at the Fermi level. Moments or a larger reconstruction could open a gap and lower the energy.", "The band edges in HSE06 rest on its gap for the crystal, of 1.02 eV. In our tests on eight semiconductors of Ru or Ir, HSE06's gaps were 0.3 eV wider than measured on average, and r²SCAN's were the nearer in six.", "HSE06 was run on a mesh that is coarse for a slab with no gap, so its band edges are less sure.", "Another cut of this face gives 2.35 J/m², as the mean of its two sides.", "The remaining notes are on the crystal's structure and ground state.", "Without spin–orbit coupling, a narrow gap in r²SCAN of a compound of Sb, Te, Hg or Tl can be too wide as well as too narrow."]}, "run_times": {"this_property": ["The learned potential PET-OMat, first guess at the structure, which DFT may not use (3 atoms): 9 s on 4 vCPUs (AMD EPYC).", "The learned potential PET-OMat, screening and relaxations of candidate slabs, 3 runs (at most 128 atoms): from 24 s (1 face) to 72 s (7 faces) on 16 vCPUs (Intel Xeon), summing to 2.0 min.", "r²SCAN relaxation in a fixed cell, 7 runs (cell with vacuum): from 15 s (15 atoms, 36 k-points, 5 steps) to 56 s (42 atoms, 36 k-points, 2 steps) on 16 vCPUs (AMD EPYC), summing to 3.5 min.", "r²SCAN relaxation in a fixed cell, 4 runs (cell with vacuum): from 18 s (12 atoms, 81 k-points, 4 steps) to 5.9 min (30 atoms, 54 k-points, 5 steps) on 4 vCPUs, summing to 7.0 min.", "r²SCAN relaxation in a fixed cell (30 atoms, 36 k-points, cell with vacuum, 5 steps): 4 s on one H100 GPU.", "r²SCAN single point, 17 runs: from 9 s (3 atoms, 490 k-points) to 3.0 min (21 atoms, 117 k-points, cell with vacuum) on 4 vCPUs, summing to 16 min.", "r²SCAN single point, 5 runs (cell with vacuum): from 25 s (15 atoms, 169 k-points) to 73 s (30 atoms, 117 k-points) on 16 vCPUs (AMD EPYC), summing to 3.9 min.", "r²SCAN single point with band energies (30 atoms, 117 k-points, bands at 26 k-points, cell with vacuum): 6 s on one H100 GPU.", "r²SCAN single point with band energies, 2 runs (3 atoms, bands at 1 k-point): 3 s (7×7×7 k-mesh) and 7 s (6×6×6 k-mesh) on 4 vCPUs.", "HSE06 single point with band energies (3 atoms, 6×6×6 k-mesh, bands at 3 k-points): 16 s on 16 vCPUs (Intel Xeon).", "HSE06 single point, 4 runs (cell with vacuum): from 67 s (12 atoms, 25 k-points) to 33 min (30 atoms, 16 k-points) on 16 vCPUs (AMD EPYC), summing to 44 min.", "Together these used 16 vCPU-hours and 10 s of an H100.", "These runs were for 4 cuts of its faces together."]}}